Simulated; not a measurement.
{"formula": "Cs2SnSb", "space_group": "Pmc2_1", "property": "Mössbauer parameters", "of": {"nucleus": "121Sb"}, "method": {"name": "r²SCAN+rVV10", "program": "dft", "known_error": "In our tests its isomer shifts missed 16 measured ones by 0.5 mm/s on average, and its quadrupole couplings missed 83 measured ones of various elements, three of them Sb's, by 10% in the median."}, "notes": ["The parameters are for atoms at rest. Velocities are for the γ ray of 37.13 keV. The coupling is eQVzz, for the ground level's tabulated quadrupole moment Q of −543 mb (Stone, IAEA, INDC(NDS)-0833, 2021). A site's number counts its element's sites in the structure's order.", "The isomer shift is against InSb, from the density at the nucleus by a straight line that is fitted to the measured shifts of 16 sites. In our tests that line put InSb itself at +0.47 mm/s, and not at zero. How well it ranks similar crystals hasn't been tested.", "Spin–orbit coupling is left out, which can move the gradients at and beside Sn and Sb. In our tests it moved some heavy elements' by next to nothing, and Bi's in Bi₂Se₃ by over half."], "caution": "The crystal's structure or ground state is in some doubt; see the notes after the results.", "values": {"sites": {"Sb1": {"isomer_shift_mm_per_s": 0.16, "quadrupole_coupling_mm_per_s": 13.78, "Vzz_1e21_V_per_m2": -31.4, "asymmetry": 0.4, "Vzz_axis": "at 87° to its shortest bond (to Sn)"}, "Sb2": {"isomer_shift_mm_per_s": 0.13, "quadrupole_coupling_mm_per_s": 12.87, "Vzz_1e21_V_per_m2": -29.4, "asymmetry": 0.01, "Vzz_axis": "at 87° to its shortest bond (to Sn)"}}, "mean_isomer_shift_mm_per_s": 0.14}, "structure": {"cell": {"a": 6.615, "b": 7.294, "c": 14.059}, "sites": [["Cs", "2a", 0, 0.1086, 0], ["Cs", "2a", 0, 0.331, 0.3218], ["Cs", "2b", 0.5, 0.119, 0.1835], ["Cs", "2b", 0.5, 0.329, 0.8517], ["Sn", "4c", 0.2304, 0.3994, 0.589], ["Sb", "2a", 0, 0.1728, 0.7245], ["Sb", "2b", 0.5, 0.1835, 0.4651]], "relaxed_in": "r²SCAN+rVV10", "starting_structure": "a guess, made by putting other elements into another crystal's structure, and relaxing or resizing it with learned potentials"}, "ground_state": {"method": "r²SCAN+rVV10", "program": "dft", "energy_above_hull_meV_per_atom": 0, "magnetic_order": "none"}, "notes_on_the_results": {"notes": ["By Löwdin's projections, Sb1's valence shell holds 1.59 s and 3.62 p electrons, of which the p orbital along the axis of Vzz holds 1.43 electrons, and the two across it 1.10 each on average; Sb2's valence shell holds 1.60 s and 3.63 p electrons, of which the p orbital along the axis of Vzz holds 1.42 electrons, and the two across it 1.10 each on average. These counts move charge from anions to cations, so they compare only between sites with like neighbours, and to about 0.03 electron. In our tests such counts followed large changes of a gradient, but not always those of about 10%. In a few test crystals an s electron was worth about −19 mm/s of shift, and a p electron +1.", "The remaining notes are on the crystal's structure and ground state.", "In r²SCAN+rVV10, a gap as narrow as this crystal's is often half the real one, or less."]}, "run_times": {"this_property": ["r²SCAN+rVV10 single point with electric field gradients (16 atoms, 64 k-points): 14 s on 16 vCPUs (AMD EPYC).", "r²SCAN+rVV10 single point (16 atoms, 64 k-points): 36 s on 16 vCPUs (Intel Xeon).", "Together these used 13 vCPU-minutes."]}}